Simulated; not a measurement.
{"formula": "Sr2Pt5Si3", "space_group": "Ibam", "property": "optical response and colour of a metal", "method": {"name": "r²SCAN", "program": "dft", "known_error": "In our tests on 21 metals, its reflectance near 633 nm missed the measured one by 4 percentage points in the median, but by 19 to 28 in copper, TiN and AuAl₂, and in an earlier test by 38 in VN."}, "notes": ["The spectrum is that of independent particles, without local fields or spin–orbit coupling. The free electrons' damping isn't calculated, but taken as 0.1 eV. The transitions between bands are smeared by 0.1 eV, and their lifetimes, which would smooth peaks and dips, are left out.", "A reflectance is a flat surface's at normal incidence, and the colour is that of its mirror reflection in daylight. They and ε are means over polarisations. The film is free-standing and has that mean ε, and the sunlight is AM1.5G. The sphere is far smaller than the wavelength, and a value for a range is a mean over photon energy.", "The lowest plasmon is taken as the first energy at which ε₁ rises through zero with an ε₂ under 2, or under 5 if that zero is sharp. The strongest peak of energy loss can lie far higher. Over 8 eV ε₁ often grazes zero, so the plasmon can be many eV wide, and another zero could have counted. Its energy hasn't been tested against measurement."], "values": {"unscreened_plasma_energy_of_free_electrons_eV": 3.3, "least_unscreened_plasma_energy_over_polarisations_eV": 2.15, "polarisation_of_plasmon_and_onset": "along c", "lowest_plasmon_eV": 13.37, "interband_onset_eV": null, "reflectance_percent": {"450 nm": 46, "550 nm": 57, "633 nm": 62, "650 nm": 63}, "permittivity_at_633_nm": {"ε1": -7.9, "ε2": 15}, "interband_ε2": {"0.5 eV": 78, "0.75 eV": 54, "1 eV": 40, "1.25 eV": 32, "1.5 eV": 24, "2 eV": 14, "3 eV": 9.1, "5 eV": 5.3}, "plasmonic_quality_−ε1/ε2_at_633_nm": 0.53, "colour_CIELAB": {"L*": 80, "a*": 1, "b*": 10, "C*": 10}, "sunlight_absorbed_by_an_opaque_piece_percent": 39, "daylight_through_a_10_nm_film_percent": 34, "width_of_hyperbolic_range_eV": 0.0, "absorption_of_a_small_sphere_in_water_um2_per_um3": {"400 to 700 nm": 24, "700 to 1350 nm": 4.8}, "mean_interband_ε2_from_800_to_2500_nm": 43}, "structure": {"cell": {"a": 9.426, "b": 12.53, "c": 6.394}, "sites": [["Sr", "8j", 0.2435, 0.3664, 0], ["Pt", "4a", 0, 0, 0.25], ["Pt", "8g", 0, 0.2238, 0.25], ["Pt", "8j", 0.1205, 0.6111, 0], ["Si", "4b", 0.5, 0, 0.25], ["Si", "8j", 0.1256, 0.1173, 0]], "relaxed_in": "r²SCAN", "starting_structure": "a calculated one from the Alexandria database"}, "ground_state": {"method": "r²SCAN", "program": "dft", "energy_above_hull_meV_per_atom": 19, "magnetic_order": "none"}, "notes_on_the_results": {"notes": ["The free electrons' plasma energy is 3.30 eV (2.9 along a, 2.2 along b and 4.4 along c). The plasmon is given for light polarised along c, where the crystal conducts best. That polarisation's ε₁ first rises through zero at 4.40 eV, but with an ε₂ of 5.7 that is too damped to count as a plasmon. The lowest zero that is sharp, or has little loss, is the plasmon at 13.37 eV.", "For light polarised along c, the ε₂ of the transitions between bands is already over 1 at 0.3 eV, the lowest energy that is looked at, so no onset is given. A clear window, in which it stays under 1 just above the plasmon, is looked for only where the plasmon lies under 5 eV.", "At 633 nm, by axis, ε is −9.6 + 14i along a, −3.3 + 16i along b and −11 + 15i along c. Depending on the polarisation, it reflects 65% along a, 55% along b and 67% along c, a contrast of 12 points.", "The absorption of a small sphere of it in water has no strong, clear peak between 0.5 and 5 eV, but rises to 57 μm² per μm³ by 5 eV. The sphere's plasmon needs ε₁ near −3.5 and a small ε₂.", "From 7.29 eV to 8 eV, the highest that is looked at, ε₁ is negative for one polarisation and positive for another, and that is the widest of several such stretches. But to count as hyperbolic it has to be larger in size than ε₂ in both, and no such range is 0.05 eV wide. Within that stretch it comes nearest at 7.72 eV, where ε is −0.37 + 4.8i along a, 0.72 + 4.3i along b and 0.04 + 4.5i along c."]}, "run_times": {"this_property": ["r²SCAN single point with independent-particle optics (20 atoms, 192 k-points, 96-point k-mesh for the optics, 305 bands, k·p interpolation between the k-points): 90 s on 16 vCPUs (AMD EPYC)."]}}